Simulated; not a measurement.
{"formula": "Ti5S8", "space_group": "C2/m", "property": "surface energy and work function", "of": {"face": "(0 0 1)", "terminations": ["2 S, with 3 Ti at 1.01 Å beneath it as cut", "2 S, with 2 Ti at 1.00 Å beneath it as cut"]}, "method": {"name": "r²SCAN on a slab", "program": "dft", "known_error": "In our r²SCAN tests on four faces of Fe and Ni, work functions were 0.25 to 1.0 eV too low, and Fe's mean surface energy matched measurement; other magnets' are untested."}, "notes": ["The slab was started in the crystal's magnetic order, and no other was tried at the face.", "The surface stress is rough: in our test on one face of a metal, it went from 0.8 to 1.9 N/m with the mesh and the thickness.", "The cut breaks 12.6 Ti–S (2.41 to 2.47 Å) bonds per nm², for the two new faces together.", "The slab's two sides differ, so its energy and stress are their means, and any pair of numbers is in the order of the terminations.", "The slab is bare and stoichiometric. A learned potential (PET-OMat) chose its cut and starting positions, from which r²SCAN relaxed it, with its middle held. A reconstruction may have been missed, and no other thickness was tried."], "caution": "The crystal's structure or ground state is in some doubt; see the notes after the results.", "values": {"mean_surface_energy_J_per_m2": 0.72, "work_function_eV": [4.69, 5.64], "mean_tensile_surface_stress_averaged_over_directions_N_per_m": 0.5, "outer_atoms_move_out_from_slab_middle_A": [{"S": 0.08}, {"S": {"least": 0.12, "greatest": 0.35}}]}, "structure": {"cell": {"a": 11.538, "b": 6.882, "c": 8.232, "beta": 133.81}, "sites": [["Ti", "2a", 0, 0, 0], ["Ti", "4h", 0, 0.2644, 0.5], ["Ti", "4i", 0.2559, 0, 0.0108], ["S", "4i", 0.0352, 0, 0.3304], ["S", "4i", 0.4587, 0, 0.6671], ["S", "8j", 0.2082, 0.2491, 0.1697]], "relaxed_in": "r²SCAN", "starting_structure": "a calculated one from the Materials Project", "slab": {"atoms": 26, "thickness_A": 11.9, "surface_cell": {"a": 6.72, "b": 6.72, "gamma": 118.4}}}, "ground_state": {"method": "r²SCAN", "program": "dft", "energy_above_hull_meV_per_atom": 2, "magnetic_order": "antiferromagnetic", "kind_of_order_is_decided_in_this_method": false}, "notes_on_the_results": {"notes": ["The remaining notes are on the crystal's structure and ground state.", "Learned potentials relaxed some other structures of this formula and put them higher, and DFT didn't calculate them, so one may still be lower.", "The magnetic order is undecided, since the lowest states are too close to rank with confidence. Only some starts reach its moments, and DFT often gives such a metal moments that the real one lacks, so this one's may not be real."]}, "run_times": {"this_property": ["The learned potential PET-OMat, first guess at the structure, which DFT may not use (26 atoms): 8 s on 4 vCPUs (AMD EPYC).", "The learned potential PET-OMat, screening and relaxations of candidate slabs, 4 runs: from 44 s (at most 96 atoms, 1 face) to 4.6 min (at most 96 atoms, 7 faces) on 16 vCPUs, summing to 10 min.", "r²SCAN relaxation in a fixed cell, 4 runs (spin-polarised, cell with vacuum): from 80 s (26 atoms, 36 k-points, 5 steps) to 3.3 min (52 atoms, 24 k-points, 4 steps) on 16 vCPUs (AMD EPYC), summing to 10 min.", "r²SCAN single point, 7 runs (spin-polarised): from 64 s (26 atoms, 81 k-points, cell with vacuum) to 3.4 min (26 atoms, 480 k-points) on 16 vCPUs (AMD EPYC), summing to 16 min.", "Together these used 9.8 vCPU-hours.", "These runs were for 4 cuts of its faces together."]}}